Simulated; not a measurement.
{"formula": "CdIn2NpCl8", "space_group": "P2/m", "property": "Bader charges", "method": {"name": "r²SCAN+U (U = 1 eV on Np), with Bader's analysis of the density", "program": "our DFT code", "known_error": "In our tests on over 100 crystals, our DFT code's and VASP's mean charges of an element differed by 0.01 e in the median, and by about 0.3 e at most, in perchlorates, where our DFT code's match a calculation with all the electrons."}, "notes": ["A Bader charge is not an oxidation state: in a salt it's usually smaller, and in an alloy it also counts how the atoms share the space.", "Our own script averages the atoms' charges, and gives any maximum of the density on a bond between two like atoms of a non-metal or metalloid to those atoms.", "The values leave out spin–orbit coupling.", "The remaining notes are on the crystal's structure and ground state.", "The ground state's moments on neptunium are the spins alone, without the orbital moments that spin–orbit coupling brings. The real moments on neptunium, and their order, may be quite different, or they may vanish.", "r²SCAN+U can choose the wrong magnetic order, or give one to a crystal that really has none."], "caution": "The crystal's structure or ground state is in some doubt; see the notes after the results.", "values": {"mean_charges_e": {"Cd": 1.21, "In": 0.85, "Np": 2.35, "Cl": -0.66}, "mean_basin_volumes_Å3": {"Cd": 17.6, "In": 31.0, "Np": 18.6, "Cl": 34.2}}, "structure": {"cell": {"a": 6.606, "b": 8.288, "c": 7.021, "beta": 92.52}, "sites": [["Cd", "1a", 0, 0, 0], ["In", "2l", 0.5, 0.2345, 0.5], ["Np", "1b", 0, 0.5, 0], ["Cl", "2m", 0.2031, 0, 0.2989], ["Cl", "2n", 0.2132, 0.5, 0.3204], ["Cl", "4o", 0.2295, 0.2665, 0.8708]], "relaxed_in": "r²SCAN+U (U = 1 eV on Np)", "starting_structure": "a calculated one from the Alexandria database"}, "ground_state": {"method": "r²SCAN+U", "program": "our DFT code", "energy_above_hull_meV_per_atom": 142, "magnetic_order": "antiferromagnetic", "kind_of_order_is_decided_in_this_method": false}, "notes_on_the_results": {"notes": ["The basins leave out 3% of the cell, where the density is under 0.001 electrons per bohr³.", "The remaining notes are on the crystal's structure and ground state.", "The magnetic order is undecided, since the lowest states are too close to rank with confidence."]}, "run_times": {"this_property": ["Our DFT code, r²SCAN+U single point with Bader charges (24 atoms, 48 k-points, spin-polarised): 58 s on 16 vCPUs (Intel Xeon)."]}}